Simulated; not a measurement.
{"formula": "Nd3CuSiS7", "space_group": "P6_3", "property": "large polarons", "method": {"name": "r²SCAN, by Fröhlich's model and Feynman's solution of it, from the band masses, the Born charges and the vibrations at Γ", "program": "our DFT code", "known_error": "In our tests on six simple semiconductors and halides, the electrons' coupling lay within 20% of the value that follows from measurements in five (listed by Devreese, arXiv:cond-mat/0004497) and was half of it in CuCl (whose measured phonon we took from memory), and holes, edges of d or f bands and compounds of Pb, Bi or Po weren't tested; none of those tests used our PAW files with 4f in the core."}, "notes": ["With 4f held in the core, the band edges are those of the other electrons, and the real crystal may have a 4f level between them.", "Masses are in electron masses, at the polar phonons' energy from each band edge, and α is the Fröhlich coupling. The model leaves out short-range forces, which can trap a carrier whatever its α.", "Here k is in the reciprocal vectors of the cell that is given.", "The remaining notes are on the crystal's structure and ground state.", "Nd is calculated as trivalent, with its 4f electrons held in the core, so their moment and levels are left out. Its PAW file is pslibrary's, regenerated with an added f projector that was set by agreement with VASP.", "r²SCAN puts Cu's and Ag's filled d levels too high, so such a compound's gap is typically 0.6 to 1.1 eV too narrow, and can close."], "structure": {"cell": {"a": 10.19, "c": 5.782}, "sites": [["Nd", "6c", 0.1246, 0.357, 0], ["Cu", "2a", 0, 0, 0.4748], ["Si", "2b", "1/3", "2/3", 0.5871], ["S", "2b", "1/3", "2/3", 0.2238], ["S", "6c", 0.087, 0.2506, 0.4844], ["S", "6c", 0.113, 0.5881, 0.7292]], "relaxed_in": "r²SCAN", "starting_structure": "a calculated one from the Materials Project"}, "values": {"electron_frohlich_coupling": 1.44, "electron_polaron_binding_meV": 47, "electron_polaron_mass_m_e": 0.98, "hole_frohlich_coupling": 2.09, "hole_polaron_binding_meV": 68, "hole_polaron_mass_m_e": 2.2, "mean_longitudinal_polar_phonon_meV": 32}, "ground_state": {"method": "r²SCAN", "program": "our DFT code", "energy_above_hull_meV_per_atom": 0, "magnetic_order_without_4f_moments": "none"}, "notes_on_the_results": {"notes": ["ε∞ is 6.78 and ε₀ is 14.4, and 1/ε∞ − 1/ε₀, as a mean over directions, is 0.0780. The longitudinal polar modes that screen most lie between 19 and 63 meV. One mean stands for them only roughly.", "Electrons, at K: the conductivity mass is 0.75, and α uses ⟨√m⟩² = 0.76. Summed over the polar modes, α is 1.44, and with a mean phonon of 32 meV the length √(ħ/2mω) is 12.6 Å. The polaron is bound by 46.5 meV, and its mass is 0.98.", "Holes, at a point near k = (0, 0, 0.29): the conductivity mass is 1.4, and α uses ⟨√m⟩² = 1.5. Summed over the polar modes, α is 2.09, and with a mean phonon of 31 meV the length √(ħ/2mω) is 8.9 Å. The polaron is bound by 67.7 meV, and its mass is 2.2. With the band's anisotropy, the coupling is taken to add to the polaron's mass as α = 2.34 would in a round band. By direction and band, the masses run from about 1.0 to 4.0 or more, so one mass stands for them only roughly."]}, "run_times": {"this_property": ["Our DFT code, r²SCAN DFPT Γ-point phonons, permittivity and Born charges with their ground state (24 atoms, 45 k-points, 288-point k-mesh for the field's response in a reduced basis): 25 min on 16 vCPUs (AMD EPYC).", "Our DFT code, r²SCAN single point with band energies, 2 runs (24 atoms, 36 k-points): 29 s (bands at 71 k-points) and 29 s (bands at 63 k-points) on 16 vCPUs (AMD EPYC).", "Our DFT code, r²SCAN single point with band energies (24 atoms, 36 k-points, bands at 1 k-point): 31 s on 4 vCPUs (AMD EPYC).", "Together these used 6.8 vCPU-hours."]}}